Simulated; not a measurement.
{"formula": "Ag2CuF5", "space_group": "Pbam", "property": "magnetic moments under pressure", "method": {"name": "r²SCAN, from cells of slightly less and more volume with the shape and atoms relaxed, at 0 K", "program": "dft", "known_error": "In our tests of r²SCAN on three strongly magnetic metals, the net moment's fall with pressure was within 12% of the measured one in two of them, but three times too small in YFe₂, and in 29 crystals whose d ln m/d ln V was 1 or more, another meta-GGA found no magnetic order in half, and typically differed by a factor of two in the rest."}, "notes": ["The remaining notes are on the crystal's structure and ground state.", "Without a U, r²SCAN can turn an insulating oxide or halide with moments into a metal.", "r²SCAN can give a metal moments that are too large, or that the real one lacks, and can choose the wrong order."], "values": {"log_moment_slope_with_log_volume": 0.03, "hydrostatic_bulk_modulus_GPa": 71.0}, "structure": {"cell": {"a": 6.522, "b": 9.472, "c": 3.173}, "sites": [["Ag", "4g", 0.0332, 0.3281, 0], ["Cu", "2b", 0, 0, 0.5], ["F", "2d", 0, 0.5, 0.5], ["F", "4g", 0.1565, 0.0766, 0], ["F", "4h", 0.1444, 0.827, 0.5]], "relaxed_in": "r²SCAN", "starting_structure": "a calculated one from the Alexandria database"}, "ground_state": {"method": "r²SCAN", "program": "dft", "energy_above_hull_meV_per_atom": 31, "magnetic_order": "ferromagnetic"}, "notes_on_the_results": {"notes": ["With 2% less and more volume (steps of 0.02 in ln V), and the shape and atoms relaxed, in the same magnetic order, the pressure changes by +1.53 and −1.31 GPa, which is a bulk modulus of 71.0 GPa. Each 1% of volume changes a by 0.67%, b by 0.27% and c by 0.07%.", "The integral of the spin density's size, which is 0.27 μB per atom, changes by −0.07% when squeezed and by +0.07% when stretched, so d ln m/d ln V is 0.03. The net moment doesn't change."]}, "run_times": {"this_property": ["r²SCAN relaxation in a fixed cell, 8 runs (16 atoms, 468 k-points, spin-polarised): from 31 s (1 step) to 76 s (5 steps) on 16 vCPUs (AMD EPYC), summing to 7.3 min."]}}